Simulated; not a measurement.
{"formula": "Y2CrSbO7", "space_group": "Imma", "property": "lattice thermal conductivity", "of": {"temperature_K": 300}, "method": {"name": "the phonons' Boltzmann equation with three-phonon, four-phonon and isotope scattering but none by spins, and wave-like tunnelling between branches, on forces from r²SCAN+U", "program": "The DFT code, phono3py 4.13 and FourPhonon 1.3, with our own scripts for the force constants", "known_error": "In our test of r²SCAN near 300 K on 44 crystals that are bonded in three dimensions, it lay typically 13% above single crystals' measured values and 50% above polycrystals', and one in ten was off by a factor of 2. None of those was a metal or a magnet, or held hydrogen."}, "notes": ["The crystal is taken as perfectly ordered, and any mixing of its elements on one kind of site, as in a solid solution, would usually lower the conductivity, and greatly if their masses differ widely.", "The conductivity is a mean over directions, for the perfect lattice as it is at 0 K, whether or not that survives to this temperature.", "The force constants were fitted to the forces in 64 randomly displaced supercells, with Born charges found by perturbation theory with PBEsol+U, on the crystal as relaxed in that, with a U of 2.8 eV on Cr.", "The forces are those of the ferromagnetic state that was calculated, at 0 K. Heat that the spins carry is left out, and so is their scattering of phonons. That scattering would lower the lattice's part, above all where the spins are disordered. In our test at 300 K, MnF₂, MnO and MnTe, and NiO and Fe₂O₃ with a U, came out at 0.7 to 1.4 times their measured conductivities, but Cr₂O₃ at 3.4 times.", "The strongest bonds set the cubic forces' share, which says little of a loosely held atom.", "The carriers' medians are weighted by the heat that each mode carries, and that of the free path needn't be the product of the other two. These medians follow whichever modes still carry the heat, so more scattering can raise them.", "Branches are counted from the lowest at each wavevector.", "The phonons' mesh has 250 wavevectors, and a listed mode's share of the heat is that of all its equivalent wavevectors together. The modes nearest Γ also stand for the longer waves that the mesh misses, so their shares, and those of the lowest frequencies, depend on the mesh. The four-phonon rates are sampled at random, so the lifetime and share of a mode that is scattered mostly that way can be far off.", "Tunnelling between branches is in the conductivity, and is left out of the shares of the heat and of the medians.", "An element's sites are numbered in the order in which the structure lists them.", "The heat capacity and the diffusivity too are the vibrations' alone.", "Wavevectors q are in the reciprocal axes of the conventional cell.", "The values leave out spin–orbit coupling.", "The remaining notes are on the crystal's structure and ground state.", "In our tests on oxides, the gap in r²SCAN with a U missed measured ones by 0.5 eV on average, and was about as often too wide as too narrow.", "r²SCAN+U can choose the wrong magnetic order, or give one to a crystal that really has none."], "caution": "The crystal's structure or ground state is in some doubt; see the notes after the results.", "structure": {"cell": {"a": 7.186, "b": 7.253, "c": 10.154}, "sites": [["Y", "4a", 0, 0, 0], ["Y", "4c", 0.25, 0.25, 0.25], ["Cr", "4d", 0.25, 0.25, 0.75], ["Sb", "4b", 0, 0, 0.5], ["O", "4e", 0, 0.25, 0.1277], ["O", "4e", 0, 0.25, 0.4197], ["O", "4e", 0, 0.25, 0.8387], ["O", "16j", 0.2039, 0.0387, 0.6261]], "relaxed_in": "r²SCAN+U (U = 1 eV on Cr)", "starting_structure": "a calculated one from the Materials Project"}, "values": {"conductivity_W_per_m_K": 3.8, "conductivity_by_axis_W_per_m_K": {"a": 3.7, "b": 4.3, "c": 3.4}, "isotopically_pure_conductivity_W_per_m_K": 3.8, "conductivity_in_100_nm_grains_W_per_m_K": 2.8, "conductivity_by_axis_within_one_100_nm_grain_W_per_m_K": {"a": 2.8, "b": 3.0, "c": 2.6}, "frequency_below_which_heat_is_carried_in_100_nm_grains_cm-1": {"50%": 85, "90%": 310}, "percent_of_heat_by_the_lowest_three_branches_in_100_nm_grains": 45, "lattice_thermal_diffusivity_mm2_per_s": 1.5, "isochoric_heat_capacity_MJ_per_m3_K": 2.6, "heat_carriers": {"median_free_path_nm": 36, "median_speed_km_per_s": 3.9, "median_lifetime_ps": 5.8, "percent_of_heat_capacity_that_carries_half_the_heat": 0.33}, "frequency_below_which_heat_is_carried_cm-1": {"50%": 74, "90%": 229}, "percent_of_heat_by_frequency_cm-1": {"0 to 50": 32, "50 to 100": 39, "100 to 150": 12, "150 to 200": 5, "200 to 250": 2, "250 to 300": 2, "300 to 350": 2, "350 to 400": 1, "over 400": 5}, "percent_of_heat_by_branch": {"1": 16, "2": 31, "3": 7, "4": 15, "5": 8, "6": 2, "7 to 66": 21}, "modes_that_carry_the_most_heat": [{"branch": 2, "at": "q = (0, 1/5, 0)", "equivalent_wavevectors": 2, "frequency_cm-1": 40, "speed_km_per_s": 4.2, "lifetime_ps": 53, "percent_of_heat": 7.3}, {"branch": 2, "at": "q = (0, 1/5, 1/5)", "equivalent_wavevectors": 4, "frequency_cm-1": 48, "speed_km_per_s": 4.0, "lifetime_ps": 23, "percent_of_heat": 4.5}, {"branch": 4, "at": "q = (1/5, 0, 1/5)", "equivalent_wavevectors": 4, "frequency_cm-1": 84, "speed_km_per_s": 7.0, "lifetime_ps": 6.6, "percent_of_heat": 4.0}, {"branch": 4, "at": "q = (1/5, 0, 0)", "equivalent_wavevectors": 2, "frequency_cm-1": 70, "speed_km_per_s": 7.2, "lifetime_ps": 9.1, "percent_of_heat": 3.8}, {"branch": 1, "at": "q = (0, 1/5, 1/5)", "equivalent_wavevectors": 4, "frequency_cm-1": 48, "speed_km_per_s": 3.9, "lifetime_ps": 20, "percent_of_heat": 3.8}, {"branch": 2, "at": "q = (1/5, 0, 1/5)", "equivalent_wavevectors": 4, "frequency_cm-1": 49, "speed_km_per_s": 4.0, "lifetime_ps": 18, "percent_of_heat": 3.6}, {"branch": 4, "at": "q = (0, 1/5, 1/5)", "equivalent_wavevectors": 4, "frequency_cm-1": 85, "speed_km_per_s": 7.1, "lifetime_ps": 5.6, "percent_of_heat": 3.5}, {"branch": 5, "at": "q = (1/5, 1/5, 0)", "equivalent_wavevectors": 4, "frequency_cm-1": 97, "speed_km_per_s": 6.8, "lifetime_ps": 5.9, "percent_of_heat": 3.4}], "heat_capacity_weighted_anharmonic_linewidth_percent_of_frequency": 3.3, "cubic_forces_at_classical_thermal_displacements_percent_of_harmonic": 13, "four_phonon_percent_of_heat_carrying_phonons_scattering": 16, "tunnelling_percent_of_conductivity": 15}, "ground_state": {"method": "r²SCAN+U", "program": "dft", "energy_above_hull_meV_per_atom": 0, "magnetic_order": "ferromagnetic", "kind_of_order_is_decided_in_this_method": false}, "notes_on_the_results": {"notes": ["The conductivity would be 27% higher without four-phonon scattering, and unchanged in the relaxation-time approximation.", "Our own correction for the longest sound waves, which phono3py's mesh samples poorly, gives 19% of the conductivity.", "The grains' walls are taken to scatter every phonon. The conductivity in grains includes 0.57 W/(m K) of tunnelling, which was calculated again with the walls' scattering added to the modes' widths. The values by axis within one grain include tunnelling.", "Tunnelling isn't calculated again for the mean values without four-phonon scattering and with one isotope of each element, but is held at 0.57 W/(m K).", "By the fitted force constants, the lowest optical mode at Γ is 49 cm⁻¹, with 98% of its kinetic energy on Y (81% on Y1 and 17% on Y2); and the lowest mode of the waves that double the cell, at q = (1/2, 0, 1/2), is 55 cm⁻¹, with 99% of its kinetic energy on Y (91% on Y1). A mode can be low because its atoms are heavy, so these shares needn't show which atom is held most loosely.", "A separate calculation of its harmonic spectrum, by frozen waves, found no imaginary mode at its own wavevectors.", "The remaining notes are on the crystal's structure and ground state.", "The magnetic order is undecided, since the lowest states are too close to rank with confidence.", "The gap depends on the order: in r²SCAN+U and on the same k-points, another state, with opposed spins and no net moment, has a gap that is 0.12 eV wider."]}, "run_times": {"this_property": ["Drawing of randomly displaced supercells: 3 s on 4 vCPUs (AMD EPYC).", "r²SCAN+U single point, 68 runs (spin-polarised): from 10 s (66 atoms, 4 k-points) to 57 s (110 atoms, 9 k-points) on 16 vCPUs (AMD EPYC), summing to 25 min.", "PBEsol+U single point (22 atoms, 48 k-points, spin-polarised): 15 s on 4 vCPUs (AMD EPYC).", "PBEsol+U single point (22 atoms, 144 k-points, spin-polarised): 13 s on 16 vCPUs (AMD EPYC).", "PBEsol+U relaxation (22 atoms, 48 k-points, spin-polarised, 6 steps): 15 s on 16 vCPUs (AMD EPYC).", "PBEsol+U single point with band energies, 2 runs (22 atoms, 144 k-points, spin-polarised): 12 s (bands at 8 k-points) and 19 s (bands at 55 k-points) on 16 vCPUs (AMD EPYC).", "PBEsol+U DFPT permittivity and Born charges with their ground state (22 atoms, 4×4×4 k-mesh, further k-points of its own for the field's response, spin-polarised): 55 s on 16 vCPUs (AMD EPYC).", "phono3py and FourPhonon, phonon Boltzmann transport with three-phonon scattering and randomly sampled four-phonon processes, after a fit of force constants to given forces (22 atoms, 250 three-phonon q-points): 4.7 min on 16 vCPUs (AMD EPYC).", "Together these used 8.4 vCPU-hours."]}}